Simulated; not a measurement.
{"formula": "Y9In3C2", "space_group": "P-3m1", "property": "relaxed structure and formation energy", "method": {"name": "r²SCAN", "program": "dft", "known_error": "On alloys and other crystals with few anions or none in our tests, it missed measured formation enthalpies by 0.05 eV per atom and volumes by 1.5% on average. Its competing phases and elements may have used any of our builds. Put on one zero, their energies agreed within 0.13 meV per atom in nine of ten, but about one magnetic run in fifty ended in another state."}, "notes": ["A learned potential took the relaxation's first steps, and DFT finished it. No distortion of lower symmetry was looked for, except any that an order of spins or orbitals brings, so the crystal may be unstable against one.", "The hull is built from a list of measured and predicted phases of these elements, in the same method. Most of those were relaxed by a learned potential and then loosely by DFT, which in a few left the potential's cell as it was.", "In our tests the cohesive energies of 22 transition metals missed by 0.4 eV per atom on average, and a compound carries its elements' errors in proportion.", "The states at the Fermi level are averaged over about 0.1 eV.", "A label such as Y1 counts that element's sites, in the structure's order.", "Our list of phases has no other structure of this formula, so none was compared."], "structure": {"cell": {"a": 6.94, "c": 8.508}, "sites": [["Y", "3e", 0.5, 0, 0], ["Y", "6i", 0.1704, 0.8296, 0.3287], ["In", "1a", 0, 0, 0], ["In", "2d", "1/3", "2/3", 0.6663], ["C", "2d", "1/3", "2/3", 0.1718]], "relaxed_in": "r²SCAN", "before_relaxation": {"source": "a calculated one from the Alexandria database", "space_group": "P-3m1", "cell": {"a": 6.957, "c": 8.525}, "sites": [["Y", "3e", 0.5, 0, 0], ["Y", "6i", 0.1702, 0.8298, 0.3291], ["In", "1a", 0, 0, 0], ["In", "2d", "1/3", "2/3", 0.6667], ["C", "2d", "1/3", "2/3", 0.1721]]}}, "values": {"formation_energy_eV_per_atom": -0.598, "energy_above_hull_meV_per_atom": 1, "cohesive_energy_eV_per_atom": 4.85, "band_gap_eV": 0.0, "states_at_fermi_level_per_eV_per_atom": 0.49, "unenhanced_sommerfeld_coefficient_mJ_per_K2_per_mol_of_atoms": 1.15, "density_g_per_cm3": 5.47, "volume_Å3_per_atom": 25.35, "magnetic_order": "none", "dimensions_of_bonding": 3, "is_polar": false, "nearest_neighbours_Å": {"Y–C": 2.37, "Y–In": 3.47}, "neighbours": {"Y1": "2 C at 2.48 Å (180° apart), 8 Y (4 at 3.43 and 4 at 3.47 Å) and 4 In at 3.47 Å", "Y2": "1 C at 2.37 Å, 8 Y at 3.39 to 3.56 Å and 4 In (3 at 3.47 and 1 at 3.48 Å)", "In1": "12 Y at 3.47 Å [cuboctahedron]", "In2": "12 Y (9 at 3.47 and 3 at 3.48 Å) [cuboctahedron]", "C": "6 Y (3 at 2.37 and 3 at 2.48 Å) [CY₆ octahedron]"}, "lowest_mixture_of_other_formulas": [{"formula": "Y3InC", "space_group": "Pm-3m", "share_of_atoms": 0.714, "formation_energy_eV_per_atom": -0.691, "structure_is_from": "the Materials Project"}, {"formula": "Y2In", "space_group": "P6_3/mmc", "share_of_atoms": 0.214, "formation_energy_eV_per_atom": -0.495, "structure_is_from": "the Materials Project"}, {"formula": "Y", "share_of_atoms": 0.071}], "energy_above_that_mixture_meV_per_atom": 1}, "notes_on_the_results": {"notes": ["The formation energy is relative to hcp Y (ferromagnetic in r²SCAN, unlike the real metal; the moments lower that metal by about 40 meV per Y atom), tetragonal In and graphite.", "The relaxed crystal is itself among the listed phases, one from Alexandria.", "No lower state came from starting with parallel spins."]}, "run_times": {"relaxation_and_ground_state": ["The learned potential PET-MAD, first guess at the structure, which DFT may not use (14 atoms): 11 s on 4 vCPUs (Intel Xeon).", "r²SCAN single point, 4 runs (14 atoms): from 10 s (100 k-points, light settings) to 23 s (100 k-points, spin-polarised, light settings) on 4 vCPUs (AMD EPYC), summing to 75 s.", "r²SCAN single point (14 atoms, 288 k-points): 10 s on 16 vCPUs (AMD EPYC).", "r²SCAN relaxation (14 atoms, 135 k-points, 4 steps): 12 s on 16 vCPUs (AMD EPYC).", "r²SCAN single point with band energies (14 atoms, 144 k-points, bands at 104 k-points): 15 s on 16 vCPUs (AMD EPYC).", "Together these used 16 vCPU-minutes."]}}